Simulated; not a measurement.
{"formula": "LaTiO3", "space_group": "Pnma", "property": "vacancy", "of": {"defect": "Ti vacancy", "charge": 0}, "method": {"name": "r²SCAN+U (U = 1.4 eV on Ti) supercell, relaxed in a fixed cell", "program": "dft"}, "notes": ["Only the neutral defect was calculated, though in a crystal with a gap a charged one may cost less.", "The remaining notes are on the crystal's structure and ground state.", "r²SCAN+U can choose the wrong magnetic order, or give one to a crystal that really has none.", "A U can give moments to a compound with one d electron that really has none, as it does the metal SrVO₃, and VO₂, whose ions really pair."], "caution": "The crystal's structure or ground state is in some doubt; see the notes after the results.", "structure": {"cell": {"a": 5.637, "b": 7.963, "c": 5.621}, "sites": [["La", "4c", 0.0517, 0.25, 0.4922], ["Ti", "4a", 0, 0, 0], ["O", "4c", 0.4907, 0.25, 0.585], ["O", "8d", 0.1999, 0.5424, 0.7093]], "relaxed_in": "r²SCAN+U (U = 1.4 eV on Ti)", "starting_structure": "a measured one from the Crystallography Open Database"}, "values": {"formation_energy_with_its_atom_put_in_its_element_eV": null, "element_as": null, "change_of_net_moment_muB": null}, "ground_state": {"method": "r²SCAN+U", "program": "dft", "energy_above_hull_meV_per_atom": 0, "magnetic_order": "antiferromagnetic"}, "notes_on_the_results": {"notes": ["Its energy isn't settled. It changes how the orbitals are filled over 5.5 Å away, so the supercell has left the crystal's state. In a supercell of 80 atoms that repeats every 11.2 Å, the calculation gave 2.49 eV for the vacancy, against Ti's fitted energy. The cell's net moment changed by 2.00 μB. A lone vacancy's energy in this crystal may be very different, so nothing here counts as a value. A learned potential (PET-OMat) gave DFT its first guess. Three further starting structures for DFT had a new bond or two between the vacancy's anions. One of those gave the lowest form, though those anions moved apart again.", "The remaining notes are on the crystal's structure and ground state.", "The lowest calculated mixture of competing phases rests on the fitted energy of Ti, with which that metal's compounds are usually off by 0.1 eV for each of its atoms, and seldom by over 0.3. Alloys and other metal-rich compounds of Ti are left out in r²SCAN+U, and one of them might lower the mixture."]}, "run_times": {"this_property": ["The learned potential PET-OMat, relaxations of a supercell with a vacancy (79 atoms, 1 defect position): 60 s on 16 vCPUs (AMD EPYC).", "r²SCAN+U relaxation in a fixed cell, 14 runs (8 k-points, spin-polarised): from 2.9 min (80 atoms, 6 steps) to 14 min (79 atoms, 15 steps) on 16 vCPUs, summing to 2.0 h.", "r²SCAN+U single point (20 atoms, 32 k-points, spin-polarised): 11 s on 4 vCPUs (AMD EPYC).", "r²SCAN+U single point, 9 runs (spin-polarised): from 8 s (20 atoms, 64 k-points) to 3.0 min (79 atoms, 16 k-points) on 16 vCPUs (AMD EPYC), summing to 18 min.", "Together these used 37 vCPU-hours.", "Its runs, timed or not, include those on the perfect crystal, but not any shared ones behind its element's energy."]}}